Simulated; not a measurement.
{"formula": "Y3ONS2", "space_group": "C2/m", "property": "point defect", "of": {"defect": "N vacancy"}, "method": {"name": "r²SCAN supercell at one k-point, searched from several starting structures in PBEsol, corrected for its size, and set against HSE06's band edges", "program": "VASP 6.6.1, with our DFT code for the band edges and the permittivity, and pydefect 0.10.1 for the correction", "known_error": "Seven anion vacancies' levels were 0.6 eV from measured ones on average; formation energies were 0.5 eV off for Schottky and Frenkel pairs, nearly all in halides, and a like calculation of neutral oxygen vacancies was 0.8 eV off."}, "notes": ["Charges from +3 to +1 were calculated, in a supercell of 56 atoms whose images lie 9.5 Å apart. There, at one mean-value k-point, away from Γ, VASP relaxed six defect structures with PBEsol, and then, with r²SCAN, the best at each charge that the defect held. A relaxation stops, often at its first step in the second functional, once it is predicted to gain under 4 meV more in the first or 8 meV in the second, and that gain is counted. One that runs out of steps may have up to 50 meV left. The size correction (after Kumagai and Oba) uses a static permittivity of 12.4 to 14.9 by axis.", "The remaining notes are on the crystal's structure and ground state.", "The gap in r²SCAN is typically 20 to 30% too narrow, by our tests."], "caution": "Some of these results are doubtful; see the notes after them.", "structure": {"cell": {"a": 15.134, "b": 3.825, "c": 9.522, "beta": 99.54}, "sites": [["Y", "4i", 0.0524, 0, 0.2625], ["Y", "4i", 0.1967, 0, 0.672], ["Y", "4i", 0.3895, 0, 0.0555], ["O", "4i", 0.4599, 0, 0.8613], ["N", "4i", 0.0951, 0, 0.8055], ["S", "4i", 0.2152, 0, 0.1519], ["S", "4i", 0.3648, 0, 0.5302]], "relaxed_in": "r²SCAN", "starting_structure": "a calculated one, made by putting other elements into a structure from the Materials Project or the Crystallography Open Database and relaxing it with the learned potential PET-OMat"}, "values": {"host_band_gap_eV": 3.24, "stable_charges": [3, 2, 1, 0], "further_charges_may_be_stable": true, "transition_levels": [{"charges": "+3/+2", "above_valence_band_eV": 1.17, "below_conduction_band_eV": 2.07}, {"charges": "+2/+1", "above_valence_band_eV": 2.02, "below_conduction_band_eV": 1.21}, {"charges": "+1/0", "above_valence_band_eV": null, "below_conduction_band_eV": null}], "formation_energy_with_fermi_level_at_valence_band_top_eV": {"+3": -4.4, "+2": -3.23, "+1": -1.21, "0": null}, "formation_energy_with_fermi_level_in_mid_gap_eV": 0.0, "growth_for_these_energies": {"favours_the_defect": "most", "chemical_potentials_from_elements_at_0_K_eV": {"N": -2.5}, "in_equilibrium_with": ["the phases into which the crystal would decompose, in its place", "solid Y₄N₂S₃ from the Materials Project", "solid YN from the Materials Project", "solid Y₅S₆ from Alexandria"]}, "opposite_growth": {"chemical_potentials_from_elements_at_0_K_eV": {"N": -1.03}, "in_equilibrium_with": ["the phases into which the crystal would decompose, in its place", "N₂ gas at 1000 K and 1 bar"], "adds_to_formation_energy_eV": 1.47}, "unpaired_electrons": {"+3": 0, "+2": 1, "+1": 0}, "capture_of_a_carrier": {"charge_before": 1, "captures": "hole", "zero_phonon_line_eV": 2.02, "relaxation_energy_eV": 0.44, "mean_phonon_energy_meV": 37, "huang_rhys_factor": 11.8, "classical_barrier_to_nonradiative_capture_eV": 1.41, "emission_peak_if_radiative_eV": 1.58, "emission_width_at_300_K_eV": 0.38}}, "ground_state": {"method": "r²SCAN", "program": "our DFT code", "energy_above_hull_meV_per_atom": 7, "magnetic_order": "none"}, "notes_on_the_results": {"notes": ["Aligned by the mean electrostatic potential, HSE06's valence-band top lies 0.49 eV below r²SCAN's, and its conduction-band bottom 0.16 eV above r²SCAN's, whose gap is 2.59 eV with the supercell's settings. Unless it is said below, a deep level stays put while those edges move, so its depth changes by that edge's shift.", "The level (+1/0) isn't settled: at a charge of 0, its electron might trap itself in so polar a crystal, and no distortion that would trap it was calculated. It isn't known whether the defect can turn negative.", "At a charge of +3, its 4 nearest Y (at first 2.15 to 2.32 Å away) move by 0.3 to 0.6 Å outwards. At a charge of +2, with one unpaired electron and 79% of the atoms' spin on four Y, its 4 nearest Y (at first 2.15 to 2.32 Å away) move by 0.2 to 0.4 Å outwards. At a charge of +1, its 4 nearest Y (at first 2.15 to 2.32 Å away) move about 0.15 Å outwards.", "These energies put the crystal 7 meV per atom above its competing phases of other formulas, which is within the functional's error, so it is taken as level with them, which narrows the chemical potentials' range or fixes them.", "At a charge of +1 the defect can capture a hole from the valence-band top, which frees 2.02 eV. The atoms then move, by 2.2 amu^½ Å in mass-weighted distance, and give 0.44 eV to phonons, so the emission peaks at 1.58 eV. Of that relaxation, 0.19 eV is the correction for the cell's size, mostly for the ions' polarisation beyond it. The motion and its forces are only those within the cell. By the forces that set off that motion, the phonons' mean energy is 37 meV, and so the Huang–Rhys factor is 12. That makes the band 0.30 eV wide at half its height in the cold, and 0.38 eV at 300 K. The two states' parabolas cross 1.4 eV up, which is the classical barrier to capture without light. Any error in HSE06's gap passes into these energies. Stiff modes rule the phonons' mean energy, so the Huang–Rhys factor is a lower bound. In our tests in GaN, this method's emission peaks were 0.15 to 0.9 eV too low.", "These further numbers aren't settled. With a calculated band mass of 1.1 free-electron masses, a hydrogen-like model would bind the electron at a charge of 0 by roughly 0.073 eV.", "These numbers aren't settled, and are only for information. With the Fermi level at the valence-band top, the formation energy came out at 1.95 eV or less at a charge of 0. A bound isn't a run's energy, but that of the next charge with a weakly bound carrier added.", "N₂ and O₂ are taken as no richer than at 1000 K and 1 bar, and all else is at 0 K. With the Fermi level less than 1.62 eV above the valence-band top its energy is below zero, so it would form until it had pushed the Fermi level back.", "HSE06 often makes so wide a gap too narrow, by a few tenths of an eV or, in the widest, by over 2 eV, so levels may lie further from one edge or both than is given, and one just inside the true gap may be missed. The edges' error also passes into the formation energies of charged states, and of those with a shallow or localised carrier."]}, "run_times": {"this_property": ["Our DFT code, r²SCAN single point (14 atoms, 36 k-points): 8 s on 4 vCPUs (AMD EPYC).", "Our DFT code, HSE06 single point with band energies (14 atoms, 36 k-points, bands at 3 k-points): 80 s on 16 vCPUs (AMD EPYC).", "Our DFT code, r²SCAN single point with band energies (14 atoms, 81 k-points, bands at 4 k-points): 13 s on 4 vCPUs (AMD EPYC).", "Our DFT code, r²SCAN DFPT Γ-point phonons, permittivity and Born charges with their ground state (14 atoms, 60 k-points, further k-points of its own for the field's response): 60 s on 16 vCPUs (AMD EPYC).", "pydefect, finite-size charge corrections, 11 runs: 2 to 4 s each on 4 vCPUs, summing to 33 s.", "Its runs, timed or not, include those on the perfect crystal, and any on an element, but not those behind its hull of competing phases."]}}